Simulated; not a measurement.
{"formula": "NaPbB5O9", "space_group": "P2_1/c", "property": "point defect", "of": {"defect": "Fe on Na's site"}, "method": {"name": "DD-RSH-CAM supercell at one k-point, with the atoms held where r²SCAN left them after a search in PBEsol, and corrected for its size", "program": "VASP 6.6.1, with our DFT code for the band gap and the permittivities, and pydefect 0.10.1 for the correction", "known_error": "Only four levels of V to Ni in semiconductors were checked, which were 0.5 eV from measured ones on average and up to 1.2."}, "notes": ["Charges from +3 to −3 were calculated, in a supercell of 128 atoms whose images lie 9.4 Å apart. There, at one mean-value k-point, away from Γ, VASP relaxed 44 defect structures with PBEsol, and then, with r²SCAN, the best at each charge that the defect held. A relaxation stops, often at its first step in the second functional, once it is predicted to gain under 4 meV more in the first or 8 meV in the second, and that gain is counted. One that runs out of steps may have up to 50 meV left. The size correction (after Kumagai and Oba) uses a static permittivity of 6.2 to 10.6 by axis.", "The remaining notes are on the crystal's structure and ground state.", "The gap in r²SCAN is typically 20 to 30% too narrow, by our tests.", "With spin–orbit coupling a gap in r²SCAN is usually too narrow, so it needn't be nearer the real one than the gap without."], "caution": "Some of these results are doubtful; see the notes after them.", "values": {"host_band_gap_eV": 7.85, "stable_charges": [3, 2, 1, 0, -2, -3], "further_charges_may_be_stable": true, "transition_levels": [{"charges": "+3/+2", "above_valence_band_eV": 0.82, "below_conduction_band_eV": 7.03}, {"charges": "+2/+1", "above_valence_band_eV": 2.31, "below_conduction_band_eV": 5.53}, {"charges": "+1/0", "above_valence_band_eV": 6.18, "below_conduction_band_eV": 1.67}, {"charges": "0/-2", "above_valence_band_eV": 6.99, "below_conduction_band_eV": 0.86}, {"charges": "-2/-3", "above_valence_band_eV": 7.07, "below_conduction_band_eV": 0.77}]}, "structure": {"cell": {"a": 6.525, "b": 13.067, "c": 8.594, "beta": 104.74}, "sites": [["Na", "4e", 0.0351, 0.0886, 0.3704], ["Pb", "4e", 0.4107, 0.7112, 0.4442], ["B", "4e", 0.0449, 0.1516, 0.8535], ["B", "4e", 0.0806, 0.2455, 0.1178], ["B", "4e", 0.2934, 0.5516, 0.7538], ["B", "4e", 0.3349, 0.1129, 0.7257], ["B", "4e", 0.4105, 0.562, 0.1314], ["O", "4e", 0.0044, 0.6733, 0.4933], ["O", "4e", 0.0107, 0.7436, 0.7556], ["O", "4e", 0.0828, 0.5636, 0.7211], ["O", "4e", 0.2463, 0.1934, 0.6024], ["O", "4e", 0.267, 0.1287, 0.8706], ["O", "4e", 0.2722, 0.0139, 0.6492], ["O", "4e", 0.3334, 0.6526, 0.0731], ["O", "4e", 0.3715, 0.0426, 0.3181], ["O", "4e", 0.4309, 0.6264, 0.7312]], "relaxed_in": "r²SCAN", "starting_structure": "a measured one from the Crystallography Open Database"}, "ground_state": {"method": "r²SCAN", "program": "our DFT code", "energy_above_hull_meV_per_atom": 0, "magnetic_order": "none"}, "notes_on_the_results": {"notes": ["VASP then ran DD-RSH-CAM on eight of the defect's structures and on the perfect cell, with the atoms held. Those are the states that were stable in r²SCAN or might become so, with any other spin that lay lowest in PBEsol but that neither of the two could hold, and the hybrid hasn't tested any other charge. The valence-band top is the perfect cell's highest level, moved by r²SCAN's step from its k-point to the true top, and the gap of 7.8 eV is DD-RSH-CAM's by our DFT code. These values leave out spin–orbit coupling, which narrows the ground state's gap by 0.43 eV. DD-RSH-CAM's share of exact exchange falls from 100% at short range to 35% at long range, which is the inverse of the crystal's electronic permittivity, and is half way between at 0.4 Å.", "As the Fermi level rises through the gap, the defect's charge goes from +3 to +2, then +1, then 0, then −2, then −3. (+3/+2) lies 0.82 eV above the valence-band top and 7.03 eV below the conduction-band bottom. (+2/+1) lies 2.31 eV above the valence-band top and 5.53 eV below the conduction-band bottom. (+1/0) lies 6.18 eV above the valence-band top and 1.67 eV below the conduction-band bottom. (0/−2) lies 6.99 eV above the valence-band top and 0.86 eV below the conduction-band bottom. It takes more than one electron at once (negative U), and there the charge −1 lies 0.56 eV higher. (−2/−3) lies 7.07 eV above the valence-band top and 0.77 eV below the conduction-band bottom.", "Counting from the valence-band top, the study from r²SCAN's energies, in HSE06's gap of 5.9 eV, has (+2/+1) at 1.58 eV; (+1/0) at 3.96 eV; (0/−2) at 5.14 eV; (−2/−3) at 5.58 eV. That puts (+2/+1) 4.36 eV, (+1/0) 1.99 eV, (0/−2) 0.81 eV and (−2/−3) 0.37 eV below HSE06's conduction-band bottom.", "At a charge of +1, with four unpaired electrons and 98% of the atoms' spin on one Fe, it has 7 O at 2.16 to 2.68 Å and 1 B at 2.79 Å, where Na had 7 O at 2.38 to 2.70 Å and 1 B at 2.84 Å. At a charge of 0, with three unpaired electrons and 91% of the atoms' spin on one Fe, it has 5 O at 2.10 to 2.80 Å and 1 B at 2.93 Å, where Na had 7 O at 2.38 to 2.70 Å and 1 B at 2.84 Å (of which 3 O are now 2.85 to 3.82 Å away), and lies 1.1 Å off the site. At a charge of +2, with five unpaired electrons and 92% of the atoms' spin on one Fe, it has 7 O at 1.82 to 2.74 Å and 1 B at 2.72 Å, where Na had 7 O at 2.38 to 2.70 Å and 1 B at 2.84 Å, and one O atom has moved 0.9 Å towards the defect's site. At a charge of +3, with four unpaired electrons and 75% of the atoms' spin on one Fe, it has 7 O at 1.82 to 2.53 Å and 1 B at 2.87 Å, where Na had 7 O at 2.38 to 2.70 Å and 1 B at 2.84 Å, and one O atom has moved 0.9 Å towards the defect's site. At a charge of −2, with three unpaired electrons and 92% of the atoms' spin on one Fe, it has 3 O at 2.05 to 2.61 Å and 1 B at 2.08 Å, where Na had 7 O at 2.38 to 2.70 Å and 1 B at 2.84 Å (of which 1 B is now 4.08 Å away and 4 O are now 3.33 to 3.99 Å away), and lies 1.5 Å off the site, and one O atom has moved 1.4 Å off its site.", "At a charge of −3, DD-RSH-CAM leaves a force of 1.2 eV/Å, net of any in the perfect cell, on an atom, so that state might gain up to some tenths of an eV by relaxing.", "At a charge of +3 at least one starting structure didn't settle, or rearranged the whole cell, and is left out. Where Fe has a partly filled d or f shell, its levels are less sure, since its structures and spins come from semilocal functionals, and a hybrid too can misplace such a shell.", "No charge more positive than +3 was calculated, though it may reach one, so a level may be missing. Only the nearest neighbours are listed, so longer bonds may be left out.", "In the study in r²SCAN, the last hole at a charge of +3 is bound hardly more deeply, if at all, than one that traps itself in the perfect crystal, which gains 1.08 eV with its self-interaction avoided. So it may belong or pass to the host, and that charge may not be stable. In the study in r²SCAN, the last electron at a charge of −2 and −3 is bound hardly more deeply, if at all, than one that traps itself in the perfect crystal, which gains 0.92 eV with its self-interaction avoided. So it may belong or pass to the host, and those charges may not be stable. In our tests on nine oxides of Zn, Cd or main-group metals, DD-RSH-CAM's gap was always wider than the measured one, by 0.7 eV on average. So this gap may be too wide, and levels may lie nearer one edge or both than is given.", "The remaining notes are on the crystal's structure and ground state.", "The ground state's band edges weren't searched for again with spin–orbit coupling, so its gap with that may be too wide."]}, "run_times": {"this_property": ["Our DFT code, r²SCAN DFPT permittivity and Born charges with their ground state (64 atoms, 20 k-points, further k-points of its own for the field's response): 32 s on 16 vCPUs (AMD EPYC).", "Our DFT code, RPA@r²SCAN dielectric matrix at one q-point with its ground state (64 atoms, 2 k-points, 2,956 empty bands, 100 eV screening cutoff): 5.5 min on 16 vCPUs (AMD EPYC).", "Our DFT code, DD-RSH-CAM single point (64 atoms, 8 k-points): 2.7 min on 32 vCPUs (AMD EPYC).", "Our DFT code, DD-RSH-CAM's screened stand-in single point with band energies (64 atoms, 8 k-points, bands at 1 k-point): 3.6 min on 32 vCPUs (AMD EPYC).", "Our DFT code, r²SCAN single point (64 atoms, 20 k-points): 11 s on 16 vCPUs (AMD EPYC).", "Our DFT code, HSE06 single point with band energies (64 atoms, 8 k-points, bands at 1 k-point): 4.0 min on 32 vCPUs (AMD EPYC).", "Our DFT code, r²SCAN single point with band energies (64 atoms, 45 k-points, bands at 4 k-points): 17 s on 16 vCPUs (AMD EPYC).", "Our DFT code, r²SCAN DFPT Γ-point phonons, permittivity and Born charges with their ground state (64 atoms, 20 k-points, further k-points of its own for the field's response): 5.8 min on 16 vCPUs (AMD EPYC).", "pydefect, finite-size charge corrections, 57 runs: 2 to 4 s each on 4 vCPUs, summing to 2.6 min.", "Its runs, timed or not, include those on the perfect crystal, and the semilocal search for the defect's structures."]}}